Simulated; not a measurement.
{"material": "amorphous Si₇₇Zn₂₃ oxide", "family": "silicate glasses and oxynitrides", "design": {"base": "Si", "second": "Zn", "second_percent": 23, "third": null, "third_percent": 0, "fourth": null, "fourth_percent": 0, "nitrogen": 0}, "nominal_atomic_percent": {"O": 63.9, "Si": 27.8, "Zn": 8.3}, "method": "One cell of this glass, which learned potentials quenched from the melt and DFT then relaxed. One cell's values scatter about the glass's. Springs kept the hot anions from pairing. So fast a quench leaves more disorder than a real glass has, and the composition may really crystallise or unmix. VASP then calculated the cells in r²SCAN+rVV10 at one k-point, without spin. A learned potential proposes how the ions follow a strain or a field, and directions in which it slides are pinned. That can leave one cell's modulus a fifth too high. The moduli are Voigt's averages, an upper bound. Neighbours are counted within 1.32 times the cation's usual distance to its three nearest anions, and their means are over the cations. The mean bond length averages each kind of bond's median. The formation energy is from the elements' crystals and molecules, with no correction. The electrons' responses are plain r²SCAN's. The spectrum is of independent electrons on a finer mesh, with the empty bands raised by HSE06's shift. Tauc's line is fitted where α is 30,000 to 200,000 per cm, and no gap is given where it ends well below the cells' lowest transitions. The index is at 633 nm, from ε∞ in a finite field, with that spectrum's dispersion.", "check_against_measurements": {"summary": "Against measurements on dense films and bulk glasses of oxides and oxynitrides, this method's mean error, and its root-mean-square error in a change, were: density 1% low and 5% (45 cases); Young's modulus 18% low and 21% (29 cases); index 1% high and 3% (34 cases); dielectric constant κ 3% low and 37% (76 cases); Tauc gap 13% low and 23% (31 cases, and 1 with no value). Over amorphous materials of all sorts, they were 1% high and 2% for 50 bond lengths, and 1% high and 13% for 53 coordination numbers. No formation energy or thermal conductivity was compared.", "properties": {"density": {"bar": "met", "least_change_taken_as_resolved": "12%"}, "Young's modulus": {"bar": "missed, with an error in a change of 21% (23% among films), against a bar of 11% and 64% for predicting no change", "least_change_taken_as_resolved": "26%"}, "refractive index": {"bar": "missed, with an error in a change of 4.1% among films, against a bar of 3.5% and 19% for predicting no change", "least_change_taken_as_resolved": "7%"}, "dielectric constant κ": {"bar": "missed, with an error in a change of 37% (45% among films), against a bar of 15% and 90% for predicting no change", "least_change_taken_as_resolved": "45%"}, "Tauc gap": {"bar": "missed, with an error in a change of 23%, against a bar of 9% and 39% for predicting no change", "least_change_taken_as_resolved": "26%"}, "mean bond length": {"bar": "missed, with an error in a change of 2.7% among films, against a bar of 2% and 22% for predicting no change", "least_change_taken_as_resolved": "4%"}, "mean coordination number": {"bar": "missed, with an error in a change of 13% (15% among films), against a bar of 10% and 69% for predicting no change", "least_change_taken_as_resolved": "17%"}}}, "atoms_in_the_cell": {"O": 64, "Si": 28, "Zn": 8}, "density_g_per_cm3": 2.732, "youngs_modulus_gpa": 51.711, "mean_coordination": 3.917, "mean_bond_length_angstrom": 1.696, "formation_energy_ev_per_atom": -2.701, "static_dielectric_constant": 5.335, "refractive_index": 1.541, "tauc_gap_ev": 5.299, "bulk_modulus_gpa": 30.943, "shear_modulus_gpa": 21.168, "electronic_dielectric_constant": 2.341, "hse06_gap_between_levels_at_gamma_ev": 4.662, "failures": [], "structure_from_the_learned_potential": {"cubic_cell_side_angstrom": 11.465, "positions_angstrom": {"O": [[6.539, 3.428, 8.756], [1.858, 1.987, 9.628], [2.074, 11.229, 2.542], [6.275, 2.909, 5.033], [7.855, 4.518, 6.296], [0.936, 11.131, 10.696], [9.04, 3.202, 9.091], [4.9, 8.803, 0.357], [0.182, 6.18, 4.647], [8.958, 11.275, 0.97], [4.615, 10.698, 2.28], [0.872, 1.893, 0.688], [10.653, 10.285, 5.933], [6.705, 0.817, 0.2], [11.081, 4.331, 2.859], [9.81, 6.358, 11.402], [0.914, 5.696, 0.493], [1.326, 1.29, 7.097], [2.255, 2.998, 3.893], [2.262, 6.685, 2.66], [4.531, 10.399, 7.057], [5.066, 8.091, 2.822], [4.627, 3.962, 3.188], [8.817, 0.077, 4.457], [2.641, 3.485, 7.541], [3.397, 8.947, 5.135], [10.379, 6.879, 2.404], [9.127, 5.602, 4.269], [6.464, 5.43, 4.263], [2.377, 8.909, 11.18], [4.807, 7.785, 7.057], [7.719, 0.925, 9.307], [7.555, 10.036, 10.627], [6.968, 9.615, 1.739], [9.073, 6.291, 8.442], [7.57, 7.076, 5.965], [8.668, 9.002, 4.75], [2.61, 4.233, 1.562], [7.901, 1.965, 7.0], [3.831, 1.235, 8.068], [2.956, 10.474, 9.164], [6.09, 9.19, 5.317], [11.068, 4.942, 7.023], [4.128, 7.762, 9.574], [8.852, 2.403, 0.166], [3.431, 6.516, 0.299], [10.784, 1.532, 10.028], [10.786, 3.998, 10.967], [6.415, 6.661, 8.857], [9.207, 8.659, 0.775], [3.331, 11.4, 0.163], [2.127, 5.774, 6.351], [4.374, 4.593, 5.763], [0.058, 6.038, 9.447], [4.082, 5.551, 8.167], [5.442, 11.133, 9.472], [8.039, 1.691, 2.491], [3.753, 1.792, 1.999], [8.901, 2.701, 4.701], [10.599, 9.949, 3.25], [7.833, 6.504, 1.663], [11.405, 7.274, 7.137], [10.699, 1.461, 3.259], [7.838, 9.278, 7.352]], "Si": [[7.841, 5.725, 5.189], [9.773, 10.191, 4.587], [3.279, 3.176, 2.682], [2.382, 1.979, 8.076], [4.651, 9.096, 6.096], [2.408, 10.463, 10.686], [7.694, 2.356, 8.566], [8.105, 1.209, 0.959], [7.548, 8.746, 5.873], [10.637, 6.152, 8.085], [3.298, 4.818, 6.964], [5.367, 9.355, 1.819], [9.24, 7.115, 1.267], [3.384, 0.211, 1.779], [6.799, 11.444, 10.235], [0.55, 6.048, 6.197], [10.578, 5.737, 3.519], [4.87, 6.939, 8.413], [4.214, 11.174, 8.416], [8.178, 9.87, 0.685], [9.122, 1.442, 3.689], [2.356, 5.865, 1.321], [11.126, 5.608, 10.927], [3.712, 7.973, 11.1], [0.804, 1.298, 10.664], [5.367, 4.175, 4.589], [9.844, 2.76, 10.416], [7.725, 2.946, 5.764]], "Zn": [[0.27, 11.229, 2.627], [7.897, 7.862, 8.489], [3.166, 7.917, 3.668], [6.404, 6.816, 2.717], [7.439, 5.055, 8.507], [0.301, 11.426, 6.616], [0.465, 2.754, 3.787], [0.493, 3.615, 1.257]]}}, "structure_relaxed_by_dft": {"cubic_cell_side_angstrom": 11.235, "positions_angstrom": {"O": [[6.315, 3.425, 8.531], [1.347, 1.845, 9.206], [2.018, 10.761, 2.625], [6.271, 2.772, 4.966], [7.747, 4.508, 6.217], [0.752, 10.692, 10.389], [8.773, 3.282, 9.182], [4.799, 8.543, 0.442], [0.124, 6.668, 4.52], [8.681, 11.032, 0.755], [4.584, 10.416, 2.325], [0.757, 1.517, 0.722], [11.169, 9.711, 5.276], [6.348, 0.845, 0.432], [11.075, 4.391, 3.189], [9.654, 6.097, 10.936], [0.964, 5.699, 0.415], [0.836, 1.726, 6.473], [2.191, 2.786, 3.933], [2.261, 6.471, 2.673], [4.601, 10.306, 6.973], [5.013, 7.791, 2.893], [4.566, 3.768, 3.1], [9.278, 0.166, 4.734], [2.353, 3.607, 7.412], [3.395, 8.952, 5.011], [10.139, 6.76, 2.159], [8.952, 5.654, 4.148], [6.342, 5.284, 4.181], [2.261, 8.536, 10.977], [4.828, 7.719, 6.849], [7.47, 1.008, 9.333], [7.016, 9.869, 10.398], [6.907, 9.306, 1.777], [8.979, 6.142, 8.179], [7.413, 7.07, 5.817], [8.697, 8.869, 4.533], [2.433, 4.003, 1.592], [7.918, 1.973, 6.992], [3.232, 1.148, 7.573], [2.813, 10.172, 8.943], [6.121, 9.25, 5.165], [10.922, 4.914, 6.515], [4.068, 7.638, 9.386], [8.467, 2.45, 0.487], [3.499, 6.21, 0.35], [10.212, 1.335, 10.044], [10.614, 3.715, 11.136], [6.385, 6.654, 8.705], [8.904, 8.381, 0.367], [3.144, 11.007, 0.203], [2.197, 5.832, 6.008], [4.292, 4.341, 5.665], [0.094, 5.259, 9.141], [4.054, 5.501, 7.955], [5.036, 0.187, 9.336], [7.93, 1.336, 2.725], [3.614, 1.628, 1.982], [8.914, 2.733, 4.702], [10.255, 9.992, 2.71], [7.628, 6.207, 1.373], [0.123, 7.137, 7.234], [10.688, 1.726, 3.153], [7.973, 9.236, 7.143]], "Si": [[7.69, 5.695, 5.094], [9.914, 9.915, 4.257], [3.166, 2.994, 2.7], [1.917, 2.08, 7.688], [4.682, 9.065, 5.933], [2.253, 10.077, 10.462], [7.507, 2.382, 8.513], [7.806, 1.117, 1.133], [7.57, 8.725, 5.68], [10.521, 5.847, 7.864], [3.221, 4.804, 6.775], [5.307, 9.054, 1.902], [9.017, 6.874, 0.98], [3.283, 0.042, 1.825], [6.395, 0.136, 10.164], [0.627, 6.212, 5.97], [10.42, 5.851, 3.458], [4.85, 6.887, 8.214], [3.937, 11.066, 8.201], [7.91, 9.616, 0.537], [9.195, 1.437, 3.749], [2.315, 5.639, 1.33], [10.995, 5.266, 10.713], [3.66, 7.686, 10.927], [0.532, 1.071, 10.409], [5.31, 3.99, 4.496], [9.488, 2.685, 10.505], [7.694, 2.925, 5.734]], "Zn": [[0.287, 0.009, 2.122], [7.893, 7.794, 8.263], [3.039, 7.791, 3.664], [6.243, 6.46, 2.496], [7.333, 5.015, 8.423], [0.461, 0.035, 5.918], [0.447, 2.952, 4.6], [0.301, 3.106, 1.762]]}}, "run_times": ["melt and quench on the learned potential PET-MAD-S 1.6 (with VASP's single points, to correct its pressure), 6 runs (100 to 102 atoms): 5,535 to 7,750 s each on 4 vCPUs (AMD EPYC).", "r²SCAN+rVV10 relaxation in VASP, 6 runs (100 to 102 atoms): 490 to 3,012 s each on 16 vCPUs (AMD EPYC).", "r²SCAN response to a field in VASP, 4 runs (100 to 102 atoms): 1,137 to 1,739 s each on 16 vCPUs (AMD EPYC).", "r²SCAN response to a field in VASP (again, by damped steps, as the Born charges had missed their sum rule), 3 runs (100 to 102 atoms): 1,058 to 3,068 s each on 16 vCPUs (AMD EPYC, Intel Xeon).", "r²SCAN+rVV10 force constants in VASP, 4 runs (100 to 102 atoms): 1,369 to 2,055 s each on 16 vCPUs (AMD EPYC, Intel Xeon).", "r²SCAN+rVV10 elastic constants in VASP, 6 runs (100 to 102 atoms): 1,628 to 2,989 s each on 16 vCPUs (AMD EPYC).", "HSE06 levels in VASP, 4 runs (100 to 102 atoms): 211 to 262 s each on 16 vCPUs (AMD EPYC, Intel Xeon).", "r²SCAN optical spectrum in VASP, 4 runs (100 to 102 atoms): 420 to 949 s each on 16 vCPUs (AMD EPYC, Intel Xeon)."]}